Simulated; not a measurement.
{"series": "Atoms on a site of O, in monolayer SnO", "what_changes": "what is put in", "about": "These values are gathered from the members' own records, and the series may have further members that aren't given here. A pair of members is compared in the methods that have both. The methods disagree on it if two put it in opposite orders, each by more than any stated margin, and it's otherwise too close to tell if one is within that margin. Signs are counted likewise. A percentage is null where the mean size is within the margin. Agreement between methods doesn't show that they're right.", "quantities": [{"quantity": "the neutral defect's formation energy, with every element from its own phase, in eV", "methods_and_checks": ["Plane-wave DFT, of single defects or pairs in free-standing monolayers, in cells of 72 to 252 sites at Γ, with no spin–orbit coupling. Each charge's lowest shape and spin was searched for, and charged cells are corrected to a lone defect. HSE06, r²SCAN+rVV10 and rev-vdW-DF2 are relaxed on their own lattices. The screened hybrid, whose exact exchange follows the sheet's screening, is a single point on HSE06's structure. X_Y is X on a site of Y, v a vacancy, ad an adatom and i an interstitial. The levels missed their lab check, by about 15% of the gap against 12 that were measured on substrates, and ordered those no better than chance. HSE06's type of doping was right in 24 of 26 cases. No formation energy was checked against a measurement."], "members": [{"member": "v_O", "HSE06": 4.09, "r²SCAN+rVV10": 4.46, "rev-vdW-DF2": 4.11}, {"member": "H_O", "HSE06": 4.39, "r²SCAN+rVV10": 4.6, "rev-vdW-DF2": 4.4}, {"member": "B_O", "note": "At the charge 0 the same atoms were 0.9 eV lower as another defect, in HSE06, which isn't counted.", "HSE06": 5.47, "r²SCAN+rVV10": 6.16, "rev-vdW-DF2": 5.6}, {"member": "C_O", "HSE06": 6.86, "r²SCAN+rVV10": 7.01, "rev-vdW-DF2": 6.84}, {"member": "N_O", "HSE06": 4.22, "r²SCAN+rVV10": 4.18, "rev-vdW-DF2": 4.16}, {"member": "F_O", "HSE06": 0.29, "r²SCAN+rVV10": 0.31, "rev-vdW-DF2": 0.29}, {"member": "Si_O", "note": "At the charge 0, r²SCAN+rVV10 has another shape or spin than HSE06, and rev-vdW-DF2 starts from that.", "HSE06": 4.93, "r²SCAN+rVV10": 5.47, "rev-vdW-DF2": 4.94}, {"member": "S_O", "note": "At the charge 0, r²SCAN+rVV10 has another shape or spin than HSE06, and rev-vdW-DF2 starts from that.", "HSE06": 2.27, "r²SCAN+rVV10": 2.65, "rev-vdW-DF2": 2.46}, {"member": "Cl_O", "note": "At the charge 0 the same atoms were 0.4 eV lower as another defect, in HSE06, which isn't counted.", "HSE06": 2.72, "r²SCAN+rVV10": 2.89, "rev-vdW-DF2": 2.7}, {"member": "Ge_O", "note": "At the charge 0, r²SCAN+rVV10 has another shape or spin than HSE06, and rev-vdW-DF2 starts from that. The defect bends or strains the whole cell, so its energies depend on the cell's size, and a substrate would change them.", "HSE06": 5.28, "r²SCAN+rVV10": 5.76, "rev-vdW-DF2": 5.24}, {"member": "As_O", "note": "At the charge 0, r²SCAN+rVV10 has another shape or spin than HSE06, and rev-vdW-DF2 starts from that.", "HSE06": 4.44, "r²SCAN+rVV10": 4.97, "rev-vdW-DF2": 4.8}, {"member": "Br_O", "note": "Its atoms didn't stay as named."}, {"member": "Sn_O", "note": "At the charge 0 the same atoms were 0.3 eV lower as another defect, in HSE06, which isn't counted. The defect bends or strains the whole cell, so its energies depend on the cell's size, and a substrate would change them.", "HSE06": 5.45, "r²SCAN+rVV10": 5.9, "rev-vdW-DF2": 5.36}, {"member": "Sb_O", "note": "At the charge 0 the same atoms were 0.1 eV lower as another defect, in HSE06, which isn't counted.", "HSE06": 5.04, "r²SCAN+rVV10": 5.61, "rev-vdW-DF2": 5.28}, {"member": "Te_O", "HSE06": 3.16, "r²SCAN+rVV10": 3.82, "rev-vdW-DF2": 3.6}, {"member": "I_O", "note": "At the charge 0 the same atoms were 1.3 eV lower as another defect, in HSE06, which isn't counted.", "HSE06": 4.4, "r²SCAN+rVV10": 5.03, "rev-vdW-DF2": 4.74}, {"member": "Au_O", "note": "At the charge 0, r²SCAN+rVV10 has another shape or spin than HSE06, and rev-vdW-DF2 starts from that.", "HSE06": 4.8, "r²SCAN+rVV10": 5.25, "rev-vdW-DF2": 4.82}, {"member": "Bi_O", "note": "At the charge 0 the same atoms were 0.3 eV lower as another defect, in HSE06, which isn't counted.", "HSE06": 5.31, "r²SCAN+rVV10": 5.83, "rev-vdW-DF2": 5.47}], "agreement": {"margin": 0.1, "all methods": {"on_each_member's_sign": {"agree": 17, "disagree": 0}, "on_each_pair's_order": {"agree": 125, "disagree": 2, "too_close_to_tell": 9}}, "r²SCAN+rVV10 against HSE06": {"on_each_member's_sign": {"agree": 17, "disagree": 0}, "on_each_pair's_order": {"agree": 129, "disagree": 1, "too_close_to_tell": 6}, "mean_difference": 0.399, "mean_absolute_difference_as_percent_of_the_mean_size": 9.4, "mean_absolute_difference_in_changes_between_members_as_percent_of_their_mean_size": 15.6}, "rev-vdW-DF2 against HSE06": {"on_each_member's_sign": {"agree": 17, "disagree": 0}, "on_each_pair's_order": {"agree": 125, "disagree": 1, "too_close_to_tell": 10}, "mean_difference": 0.0994, "mean_absolute_difference_as_percent_of_the_mean_size": 2.9, "mean_absolute_difference_in_changes_between_members_as_percent_of_their_mean_size": 11.1}}}, {"quantity": "the (+1/0) level, in eV above the middle of each method's own gap", "methods_and_checks": ["Plane-wave DFT, of single defects or pairs in free-standing monolayers, in cells of 72 to 252 sites at Γ, with no spin–orbit coupling. Each charge's lowest shape and spin was searched for, and charged cells are corrected to a lone defect. HSE06, r²SCAN+rVV10 and rev-vdW-DF2 are relaxed on their own lattices. The screened hybrid, whose exact exchange follows the sheet's screening, is a single point on HSE06's structure. X_Y is X on a site of Y, v a vacancy, ad an adatom and i an interstitial. The levels missed their lab check, by about 15% of the gap against 12 that were measured on substrates, and ordered those no better than chance. HSE06's type of doping was right in 24 of 26 cases. No formation energy was checked against a measurement."], "members": [{"member": "v_O", "note": "HSE06's gap is 3.99 eV.", "HSE06": -0.43, "screened hybrid": -0.4, "r²SCAN+rVV10": -0.51, "rev-vdW-DF2": -0.49}, {"member": "H_O", "note": "HSE06's gap is 3.99 eV.", "HSE06": 0.42, "screened hybrid": 0.45, "r²SCAN+rVV10": 0.2, "rev-vdW-DF2": 0.3}, {"member": "B_O", "note": "HSE06's gap is 3.99 eV. At the charge 0 the same atoms were 0.9 eV lower as another defect, in HSE06, which isn't counted.", "HSE06": 0.07, "screened hybrid": 0.06, "r²SCAN+rVV10": -0.08}, {"member": "C_O", "note": "HSE06's gap is 3.99 eV.", "HSE06": -0.6, "screened hybrid": -0.86, "r²SCAN+rVV10": -0.95, "rev-vdW-DF2": -0.6}, {"member": "N_O", "note": "HSE06's gap is 3.99 eV. At the charge +1, r²SCAN+rVV10 has another shape or spin than HSE06, and rev-vdW-DF2 starts from that.", "HSE06": -1.53, "screened hybrid": -1.7, "r²SCAN+rVV10": -1.76, "rev-vdW-DF2": -1.58}, {"member": "F_O", "note": "HSE06's gap is 3.99 eV.", "HSE06": 0.37, "screened hybrid": 0.44, "r²SCAN+rVV10": 0.21, "rev-vdW-DF2": 0.28}, {"member": "Si_O", "note": "HSE06's gap is 3.99 eV. At the charge 0, r²SCAN+rVV10 has another shape or spin than HSE06, and rev-vdW-DF2 starts from that.", "HSE06": -0.07, "screened hybrid": 0.02, "r²SCAN+rVV10": -0.09, "rev-vdW-DF2": -0.11}, {"member": "S_O", "note": "HSE06's gap is 3.99 eV. In HSE06 and the screened hybrid the perfect sheet's own level for trapped holes is deeper than this one or within 0.2 eV of it, so in this step the defect holds them little better, if at all. At the charge 0, r²SCAN+rVV10 has another shape or spin than HSE06, and rev-vdW-DF2 starts from that.", "HSE06": -1.89, "screened hybrid": -1.89, "r²SCAN+rVV10": -1.83, "rev-vdW-DF2": -1.82}, {"member": "Cl_O", "note": "HSE06's gap is 3.99 eV. At the charge +1 the same atoms were 0.2 eV lower as another defect, in r²SCAN+rVV10's rough search, which isn't counted. At the charge 0 the same atoms were 0.4 eV lower as another defect, in HSE06, which isn't counted.", "HSE06": 0.21, "screened hybrid": 0.24, "r²SCAN+rVV10": 0.08, "rev-vdW-DF2": 0.18}, {"member": "Ge_O", "note": "HSE06's gap is 3.99 eV. At the charge 0, r²SCAN+rVV10 has another shape or spin than HSE06, and rev-vdW-DF2 starts from that.", "HSE06": -0.54, "screened hybrid": -0.49, "r²SCAN+rVV10": -0.63, "rev-vdW-DF2": -0.58}, {"member": "As_O", "note": "HSE06's gap is 3.99 eV. At the charge 0, r²SCAN+rVV10 has another shape or spin than HSE06, and rev-vdW-DF2 starts from that.", "HSE06": -1.17, "screened hybrid": -1.38, "r²SCAN+rVV10": -1.34, "rev-vdW-DF2": -1.19}, {"member": "Br_O", "note": "Its atoms didn't stay as named."}, {"member": "Sn_O", "note": "HSE06's gap is 3.99 eV. At the charge +1 the same atoms were 0.2 eV lower as another defect, in r²SCAN+rVV10's rough search, which isn't counted. At the charge 0 the same atoms were 0.3 eV lower as another defect, in HSE06, which isn't counted.", "HSE06": -0.66, "screened hybrid": -0.66, "r²SCAN+rVV10": -0.7, "rev-vdW-DF2": -0.67}, {"member": "Sb_O", "note": "HSE06's gap is 3.99 eV. At the charge +1 the same atoms were 0.7 eV lower as another defect, in HSE06, which isn't counted. At the charge 0 the same atoms were 0.1 eV lower as another defect, in HSE06, which isn't counted.", "HSE06": -1.03, "screened hybrid": -1.3, "r²SCAN+rVV10": -1.03, "rev-vdW-DF2": -0.83}, {"member": "Te_O", "note": "HSE06's gap is 3.99 eV. In HSE06 and the screened hybrid the perfect sheet's own level for trapped holes is deeper than this one or within 0.2 eV of it, so in this step the defect holds them little better, if at all. At the charge +1 the same atoms were 0.5 eV lower as another defect, in r²SCAN+rVV10's rough search, which isn't counted.", "HSE06": -1.95, "screened hybrid": -1.96, "r²SCAN+rVV10": -1.96}, {"member": "I_O", "note": "HSE06's gap is 3.99 eV. At the charge +1 the same atoms were 1.3 eV lower as another defect, in r²SCAN+rVV10's rough search, which isn't counted. At the charge 0 the same atoms were 1.3 eV lower as another defect, in HSE06, which isn't counted.", "HSE06": 0.23, "screened hybrid": 0.22, "r²SCAN+rVV10": 0.12, "rev-vdW-DF2": 0.19}, {"member": "Au_O", "note": "HSE06's gap is 3.99 eV. At the charge +1, r²SCAN+rVV10 has another shape or spin than HSE06, and rev-vdW-DF2 starts from that. At the charge 0, r²SCAN+rVV10 has another shape or spin than HSE06, and rev-vdW-DF2 starts from that.", "HSE06": -0.18, "screened hybrid": -0.28, "r²SCAN+rVV10": -0.35, "rev-vdW-DF2": -0.19}, {"member": "Bi_O", "note": "HSE06's gap is 3.99 eV. At the charge 0 the same atoms were 0.3 eV lower as another defect, in HSE06, which isn't counted.", "HSE06": -0.94, "screened hybrid": -1.14, "r²SCAN+rVV10": -0.94, "rev-vdW-DF2": -0.75}], "agreement": {"margin": 0.1, "all methods": {"on_each_member's_sign": {"agree": 14, "disagree": 0, "too_close_to_tell": 3}, "on_each_pair's_order": {"agree": 118, "disagree": 0, "too_close_to_tell": 18}}, "screened hybrid against HSE06": {"on_each_member's_sign": {"agree": 15, "disagree": 0, "too_close_to_tell": 2}, "on_each_pair's_order": {"agree": 127, "disagree": 0, "too_close_to_tell": 9}, "mean_difference": -0.0553, "mean_absolute_difference_as_percent_of_the_mean_size": 12.5, "mean_absolute_difference_in_changes_between_members_as_percent_of_their_mean_size": 15.1}, "r²SCAN+rVV10 against HSE06": {"on_each_member's_sign": {"agree": 14, "disagree": 0, "too_close_to_tell": 3}, "on_each_pair's_order": {"agree": 123, "disagree": 0, "too_close_to_tell": 13}, "mean_difference": -0.11, "mean_absolute_difference_as_percent_of_the_mean_size": 16.2, "mean_absolute_difference_in_changes_between_members_as_percent_of_their_mean_size": 13.5}, "rev-vdW-DF2 against HSE06": {"on_each_member's_sign": {"agree": 14, "disagree": 0, "too_close_to_tell": 1}, "on_each_pair's_order": {"agree": 94, "disagree": 0, "too_close_to_tell": 11}, "mean_difference": -0.00333, "mean_absolute_difference_as_percent_of_the_mean_size": 9.4, "mean_absolute_difference_in_changes_between_members_as_percent_of_their_mean_size": 11.4}}}, {"quantity": "the (0/-1) level, in eV above the middle of each method's own gap", "methods_and_checks": ["Plane-wave DFT, of single defects or pairs in free-standing monolayers, in cells of 72 to 252 sites at Γ, with no spin–orbit coupling. Each charge's lowest shape and spin was searched for, and charged cells are corrected to a lone defect. HSE06, r²SCAN+rVV10 and rev-vdW-DF2 are relaxed on their own lattices. The screened hybrid, whose exact exchange follows the sheet's screening, is a single point on HSE06's structure. X_Y is X on a site of Y, v a vacancy, ad an adatom and i an interstitial. The levels missed their lab check, by about 15% of the gap against 12 that were measured on substrates, and ordered those no better than chance. HSE06's type of doping was right in 24 of 26 cases. No formation energy was checked against a measurement."], "members": [{"member": "v_O", "note": "HSE06's gap is 3.99 eV. At the charge -1, r²SCAN+rVV10 has another shape or spin than HSE06, and rev-vdW-DF2 starts from that.", "HSE06": 1.27, "screened hybrid": 1.22, "r²SCAN+rVV10": 1.26, "rev-vdW-DF2": 1.31}, {"member": "H_O", "note": "HSE06's gap is 3.99 eV.", "HSE06": 0.96, "screened hybrid": 1.05, "r²SCAN+rVV10": 0.98, "rev-vdW-DF2": 0.94}, {"member": "B_O", "note": "HSE06's gap is 3.99 eV. At the charge -1, r²SCAN+rVV10 has another shape or spin than HSE06, and rev-vdW-DF2 starts from that. At the charge 0 the same atoms were 0.9 eV lower as another defect, in HSE06, which isn't counted. At the charge -1 the same atoms were 0.4 eV lower as another defect, in HSE06, which isn't counted.", "HSE06": 1.1, "screened hybrid": 0.85, "r²SCAN+rVV10": 0.91, "rev-vdW-DF2": 1.08}, {"member": "C_O", "note": "HSE06's gap is 3.99 eV.", "HSE06": -0.24, "screened hybrid": -0.31, "r²SCAN+rVV10": -0.21, "rev-vdW-DF2": -0.09}, {"member": "N_O", "note": "HSE06's gap is 3.99 eV.", "HSE06": -0.62, "screened hybrid": -0.62, "r²SCAN+rVV10": -0.55, "rev-vdW-DF2": -0.5}, {"member": "F_O", "note": "HSE06's gap is 3.99 eV.", "HSE06": 0.98, "screened hybrid": 1.1, "r²SCAN+rVV10": 1.01, "rev-vdW-DF2": 0.97}, {"member": "Si_O", "note": "HSE06's gap is 3.99 eV. At the charge 0, r²SCAN+rVV10 has another shape or spin than HSE06, and rev-vdW-DF2 starts from that. In HSE06 the charge -1 is never the lowest (negative U).", "HSE06": 1.07, "screened hybrid": 0.76, "r²SCAN+rVV10": 1.03, "rev-vdW-DF2": 1.25}, {"member": "S_O", "note": "HSE06's gap is 3.99 eV. At the charge 0, r²SCAN+rVV10 has another shape or spin than HSE06, and rev-vdW-DF2 starts from that.", "HSE06": 1.21, "screened hybrid": 1.16, "r²SCAN+rVV10": 1.16, "rev-vdW-DF2": 1.25}, {"member": "Cl_O", "note": "HSE06's gap is 3.99 eV. At the charge 0 the same atoms were 0.4 eV lower as another defect, in HSE06, which isn't counted. At the charge -1 the same atoms were 0.3 eV lower as another defect, in r²SCAN+rVV10's rough search, which isn't counted.", "HSE06": 0.73, "screened hybrid": 0.77, "r²SCAN+rVV10": 0.79, "rev-vdW-DF2": 0.78}, {"member": "Ge_O", "note": "HSE06's gap is 3.99 eV. At the charge 0, r²SCAN+rVV10 has another shape or spin than HSE06, and rev-vdW-DF2 starts from that.", "HSE06": 0.35, "screened hybrid": 0.09, "r²SCAN+rVV10": 0.36, "rev-vdW-DF2": 0.56}, {"member": "As_O", "note": "HSE06's gap is 3.99 eV. At the charge 0, r²SCAN+rVV10 has another shape or spin than HSE06, and rev-vdW-DF2 starts from that.", "HSE06": -0.72, "screened hybrid": -0.67, "r²SCAN+rVV10": -0.73, "rev-vdW-DF2": -0.65}, {"member": "Br_O", "note": "Its atoms didn't stay as named."}, {"member": "Sn_O", "note": "HSE06's gap is 3.99 eV. At the charge 0 the same atoms were 0.3 eV lower as another defect, in HSE06, which isn't counted.", "HSE06": 0.43, "screened hybrid": 0.27, "r²SCAN+rVV10": 0.43, "rev-vdW-DF2": 0.58}, {"member": "Sb_O", "note": "HSE06's gap is 3.99 eV. At the charge 0 the same atoms were 0.1 eV lower as another defect, in HSE06, which isn't counted.", "HSE06": -0.69, "screened hybrid": -0.64, "r²SCAN+rVV10": -0.67, "rev-vdW-DF2": -0.59}, {"member": "Te_O", "note": "HSE06's gap is 3.99 eV.", "HSE06": 1.23, "screened hybrid": 1.21, "r²SCAN+rVV10": 1.21, "rev-vdW-DF2": 1.26}, {"member": "I_O", "note": "HSE06's gap is 3.99 eV. At the charge -1, r²SCAN+rVV10 has another shape or spin than HSE06, and rev-vdW-DF2 starts from that. At the charge 0 the same atoms were 1.3 eV lower as another defect, in HSE06, which isn't counted. At the charge -1 the same atoms were 1.2 eV lower as another defect, in HSE06, which isn't counted.", "HSE06": 0.62, "screened hybrid": 0.76, "r²SCAN+rVV10": 0.69, "rev-vdW-DF2": 0.65}, {"member": "Au_O", "note": "HSE06's gap is 3.99 eV. At the charge 0, r²SCAN+rVV10 has another shape or spin than HSE06, and rev-vdW-DF2 starts from that.", "HSE06": 0.66, "screened hybrid": 0.69, "r²SCAN+rVV10": 0.66, "rev-vdW-DF2": 0.61}, {"member": "Bi_O", "note": "HSE06's gap is 3.99 eV. At the charge 0 the same atoms were 0.3 eV lower as another defect, in HSE06, which isn't counted.", "HSE06": -0.54, "screened hybrid": -0.56, "r²SCAN+rVV10": -0.49, "rev-vdW-DF2": -0.42}], "agreement": {"margin": 0.1, "all methods": {"on_each_member's_sign": {"agree": 15, "disagree": 0, "too_close_to_tell": 2}, "on_each_pair's_order": {"agree": 105, "disagree": 4, "too_close_to_tell": 27}}, "screened hybrid against HSE06": {"on_each_member's_sign": {"agree": 16, "disagree": 0, "too_close_to_tell": 1}, "on_each_pair's_order": {"agree": 112, "disagree": 3, "too_close_to_tell": 21}, "mean_difference": -0.0394, "mean_absolute_difference_as_percent_of_the_mean_size": 12.7, "mean_absolute_difference_in_changes_between_members_as_percent_of_their_mean_size": 18.1}, "r²SCAN+rVV10 against HSE06": {"on_each_member's_sign": {"agree": 17, "disagree": 0}, "on_each_pair's_order": {"agree": 119, "disagree": 0, "too_close_to_tell": 17}, "mean_difference": 0.00235, "mean_absolute_difference_as_percent_of_the_mean_size": 5.1, "mean_absolute_difference_in_changes_between_members_as_percent_of_their_mean_size": 7.4}, "rev-vdW-DF2 against HSE06": {"on_each_member's_sign": {"agree": 16, "disagree": 0, "too_close_to_tell": 1}, "on_each_pair's_order": {"agree": 116, "disagree": 0, "too_close_to_tell": 20}, "mean_difference": 0.07, "mean_absolute_difference_as_percent_of_the_mean_size": 10.4, "mean_absolute_difference_in_changes_between_members_as_percent_of_their_mean_size": 10.7}}}]}